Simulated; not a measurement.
{"material": "amorphous SiO₂/largely crystalline HfO₂ with an oxide layer of 75% Ca and 25% Sn", "family": "dipole layers between amorphous silica and largely crystalline hafnia", "design": {"dopant": "Sn", "codopant": "Ca", "share": 75}, "added_cations_1e14_per_cm2": {"Ca": 5.44, "Sn": 1.81}, "method": "Learned potentials made this structure. NEP89 quenched the two films, and PET-MAD relaxed them, and then, with every mass set to 25 u, melted the middle of the stack at 5000 K, held it at 3200 K for 4.5 ps, cooled it to 1400 K in 9 ps and then to 100 K, and relaxed it. r²SCAN at 500 eV (PAW, Γ point, dipole correction) then relaxed it for up to 12 steps, towards 0.12 eV/Å. Atoms tagged 0 stayed where the potentials put them, and those tagged 2 moved as one body. The undoped stacks' and crystalline oxides' values were calculated beforehand in the DFT code, with the same PAW files. A threshold shift is the vacuum step of a blank, which is the same stack with a layer of HfO₂, less this stack's.", "check_against_measurements": "This method missed its check: for six elements, differences between mean shifts were 0.32 V off, where 0.25 was allowed and predicting no change gives 0.44. That supports a large change's direction, and not its size. The other quantities are unchecked. No measured shift was compared for Ca. No measured shift was compared for Sn.", "limits": "There is no silicon channel, gate metal or fixed charge, and the layer was put at the interface by hand. The potentials have no explicit long-range electrostatics. PET-MAD's energies favour large dipoles more than r²SCAN's do, so it probably exaggerates differences between layers. The slab's free faces can set its gap. The melt's height is fixed by an assumed volume for each oxide, which the added thickness mostly repeats.", "note": "This is one small glass. Its step scatters from glass to glass by 0.6 to 1.2 V, depending on the layer, so only the mean of many is a prediction. A state's shares are as the DFT code divides it among the atoms, and another division would give other shares.", "zero_of_the_shifts": "The blank only adds HfO₂ to HfO₂, which should shift nothing, yet its vacuum step lies 0.26 ± 0.05 V from that of the stack with no layer, for an unknown cause. So the zero of these shifts is unsure by about that much, and those from the blank were mostly more negative than the measured ones.", "threshold_shift_of_all_cells_V": {"mean": -0.666, "standard_error": 0.08, "cells": 123, "mean_from_the_stack_with_no_layer": -0.394}, "r2SCAN": {"vacuum_step_hafnia_less_silica_eV": -0.79, "slab_gap_eV": 3.454, "highest_filled_state_shares": {"O": 0.95, "Si": 0.0, "Hf": 0.05, "Ca": 0.0, "Sn": 0.0}, "lowest_empty_state_shares": {"O": 0.56, "Si": 0.03, "Hf": 0.09, "Ca": 0.07, "Sn": 0.26}, "threshold_shift_V": -1.068, "largest_force_left_eV_per_angstrom": 0.111, "dopants": {"Ca": {"effective_coordination_number": 5.06, "oxygen_bond_angstrom": 2.377, "share_of_its_oxygens_on_Si": 0.39, "share_of_its_oxygens_on_Hf": 0.64}, "Sn": {"effective_coordination_number": 5.34, "oxygen_bond_angstrom": 2.08, "share_of_its_oxygens_on_Si": 0.45, "share_of_its_oxygens_on_Hf": 0.36}}, "Si_O_Si_bridges": 43, "oxygens_on_one_Si": 10, "O_O_bonds": 0}, "structure_from_the_learned_potentials": {"cell_angstrom": [10.5, 10.5, 29.0], "elements": "O O Si O Si O O O O O Si Si O O O O O O O Si O O Si O O O O O Si O O O O Si O Si O Si O O Si O O O Si O O O Si O Si Si Si Si Si O O O O O O O O O Si Si Si Si O Si O Si Hf O O O Hf Hf O O O O O O Hf Hf O O O O O O O O O O O O O O O Hf Hf O O Hf Hf O O Hf Hf O O O Hf O O Hf Hf Hf O Hf O O O O O Hf O O Hf Hf O Hf O O O O Hf Hf O O Hf Hf Ca O Ca O O O Ca O Sn Ca Ca O O O O O Sn Ca", "tags": "000100110111100000111011001101010000010101100100101111111100111110000000112212212121222121111221222222112111122221221122112121122211211112121112111111111111111111", "positions_angstrom": [[3.497, 2.172, 6.356], [4.709, 10.22, 8.683], [0.591, 2.062, 8.718], [7.465, 2.558, 9.492], [2.102, 1.363, 6.366], [1.678, 7.81, 5.258], [0.81, 10.036, 11.703], [0.77, 1.903, 10.317], [9.574, 1.588, 8.374], [8.561, 0.333, 10.538], [6.981, 4.05, 9.828], [9.166, 5.422, 11.738], [5.727, 4.031, 10.798], [1.025, 2.388, 5.7], [9.637, 4.157, 6.449], [4.038, 8.484, 5.91], [7.383, 0.137, 8.325], [5.687, 0.768, 6.516], [4.883, 7.77, 10.783], [4.458, 4.71, 11.481], [10.052, 6.313, 10.595], [10.448, 8.305, 8.991], [4.318, 1.003, 9.613], [8.122, 4.775, 10.694], [1.365, 6.654, 7.638], [8.922, 6.267, 8.069], [8.179, 8.134, 10.108], [2.306, 7.75, 9.942], [2.509, 8.99, 6.016], [8.666, 9.216, 12.597], [2.26, 10.498, 5.491], [2.833, 0.497, 10.029], [4.19, 7.248, 8.286], [8.236, 1.189, 9.193], [9.948, 6.637, 5.723], [6.011, 10.142, 7.657], [7.526, 5.428, 6.029], [3.816, 7.079, 9.842], [5.747, 3.474, 6.43], [4.498, 1.68, 13.831], [4.978, 2.168, 6.97], [8.68, 6.541, 12.758], [8.586, 3.504, 14.826], [4.911, 2.234, 8.613], [9.001, 5.64, 6.577], [5.921, 7.874, 13.251], [5.216, 6.1, 6.39], [1.629, 1.094, 7.914], [10.041, 3.831, 14.212], [0.963, 3.523, 8.078], [5.183, 8.767, 12.038], [9.31, 7.198, 9.382], [3.968, 1.948, 12.342], [1.648, 0.752, 11.113], [5.384, 6.454, 13.993], [3.646, 5.56, 10.361], [4.899, 5.564, 12.753], [0.438, 2.439, 14.177], [6.573, 4.87, 8.483], [2.074, 9.091, 7.568], [6.4, 9.662, 11.433], [4.88, 1.402, 11.096], [0.319, 4.995, 15.107], [2.414, 1.414, 12.402], [7.983, 9.43, 11.149], [6.244, 4.941, 6.876], [4.938, 7.596, 6.918], [1.471, 7.997, 8.564], [6.199, 8.6, 7.19], [1.042, 6.544, 6.039], [1.518, 5.007, 5.756], [0.704, 3.779, 6.475], [9.702, 9.107, 19.602], [5.879, 9.588, 17.887], [6.389, 6.561, 21.927], [9.889, 4.038, 21.737], [9.847, 4.649, 19.371], [8.139, 5.445, 22.219], [8.134, 9.324, 23.673], [8.584, 0.3, 19.922], [6.389, 4.036, 21.735], [8.059, 5.342, 20.119], [2.888, 6.56, 21.928], [6.791, 6.103, 14.651], [4.638, 5.446, 22.219], [1.137, 0.198, 22.205], [8.142, 6.886, 23.739], [5.715, 4.456, 17.554], [9.888, 1.317, 21.919], [1.124, 0.201, 19.986], [8.042, 8.231, 19.066], [1.972, 6.925, 13.64], [4.531, 10.32, 20.136], [4.636, 9.325, 23.677], [4.638, 6.885, 23.742], [1.183, 5.296, 20.017], [6.386, 9.289, 21.723], [4.637, 4.072, 23.688], [9.889, 6.563, 21.917], [4.636, 1.63, 23.734], [9.889, 9.292, 21.721], [6.389, 8.035, 23.31], [4.005, 3.559, 17.057], [3.558, 7.644, 19.017], [2.888, 9.286, 21.723], [5.024, 0.824, 18.424], [10.288, 7.638, 16.524], [8.261, 3.793, 18.251], [10.436, 2.652, 18.964], [1.137, 5.446, 22.218], [9.889, 8.033, 23.304], [1.139, 4.072, 23.69], [1.138, 1.629, 23.736], [10.015, 8.341, 14.673], [2.888, 8.035, 23.31], [2.887, 1.312, 21.918], [7.236, 9.536, 15.137], [2.734, 9.334, 19.635], [9.888, 2.779, 23.317], [6.388, 2.778, 23.315], [1.77, 7.336, 16.509], [8.444, 1.8, 18.598], [8.137, 4.071, 23.691], [7.961, 0.838, 16.996], [2.886, 4.036, 21.734], [5.018, 5.502, 20.078], [10.294, 6.004, 17.922], [4.636, 0.196, 22.203], [1.133, 6.884, 23.739], [6.388, 1.313, 21.921], [7.666, 9.27, 17.102], [1.843, 1.783, 18.688], [8.138, 1.63, 23.738], [2.001, 6.445, 18.554], [9.974, 4.317, 12.598], [3.658, 2.63, 18.887], [1.002, 8.127, 19.337], [1.137, 9.324, 23.676], [8.034, 7.857, 14.163], [8.138, 0.199, 22.204], [6.483, 2.122, 19.207], [2.014, 2.324, 16.828], [6.382, 4.239, 19.506], [2.888, 2.778, 23.313], [5.881, 7.871, 19.809], [4.212, 6.637, 15.083], [10.337, 0.046, 13.76], [1.823, 0.079, 14.867], [2.981, 0.143, 18.122], [9.817, 9.321, 17.505], [0.821, 7.785, 12.045], [3.58, 3.5, 12.026], [2.279, 5.694, 15.16], [3.042, 8.743, 14.649], [7.736, 4.973, 16.314], [3.9, 9.395, 12.676], [2.713, 5.112, 17.239], [4.95, 1.78, 16.614], [3.212, 3.81, 15.036], [8.247, 7.373, 16.302], [2.312, 1.957, 14.826], [6.467, 1.258, 15.056]]}, "structure_after_r2SCAN": {"cell_angstrom": [10.5, 10.5, 29.0], "elements": "O O Si O Si O O O O O Si Si O O O O O O O Si O O Si O O O O O Si O O O O Si O Si O Si O O Si O O O Si O O O Si O Si Si Si Si Si O O O O O O O O O Si Si Si Si O Si O Si Hf O O O Hf Hf O O O O O O Hf Hf O O O O O O O O O O O O O O O Hf Hf O O Hf Hf O O Hf Hf O O O Hf O O Hf Hf Hf O Hf O O O O O Hf O O Hf Hf O Hf O O O O Hf Hf O O Hf Hf Ca O Ca O O O Ca O Sn Ca Ca O O O O O Sn Ca", "tags": "000100110111100000111011001101010000010101100100101111111100111110000000112212212121222121111221222222112111122221221122112121122211211112121112111111111111111111", "positions_angstrom": [[3.497, 2.172, 6.356], [4.709, 10.22, 8.683], [0.591, 2.062, 8.718], [7.479, 2.558, 9.509], [2.102, 1.363, 6.366], [1.678, 7.81, 5.258], [0.847, 10.105, 11.753], [0.792, 1.93, 10.315], [9.574, 1.588, 8.374], [8.635, 0.332, 10.504], [7.001, 4.056, 9.818], [9.244, 5.4, 11.663], [5.767, 4.025, 10.802], [1.025, 2.388, 5.7], [9.637, 4.157, 6.449], [4.038, 8.484, 5.91], [7.383, 0.137, 8.325], [5.687, 0.768, 6.516], [4.865, 7.883, 10.771], [4.507, 4.755, 11.447], [10.091, 6.313, 10.535], [10.448, 8.305, 8.991], [4.329, 1.009, 9.599], [8.137, 4.821, 10.65], [1.365, 6.654, 7.638], [8.922, 6.267, 8.069], [8.157, 8.117, 10.028], [2.302, 7.777, 9.936], [2.509, 8.99, 6.016], [8.813, 9.126, 12.436], [2.26, 10.498, 5.491], [2.851, 0.524, 10.035], [4.19, 7.248, 8.286], [8.236, 1.189, 9.193], [9.948, 6.637, 5.723], [6.011, 10.142, 7.657], [7.526, 5.428, 6.029], [3.814, 7.144, 9.847], [5.747, 3.474, 6.43], [4.584, 1.817, 13.752], [4.978, 2.168, 6.97], [8.863, 6.497, 12.76], [8.612, 3.451, 14.609], [4.911, 2.234, 8.613], [9.001, 5.64, 6.577], [6.018, 7.94, 13.164], [5.216, 6.1, 6.39], [1.629, 1.094, 7.914], [10.099, 3.788, 14.039], [0.963, 3.523, 8.078], [5.258, 8.872, 11.996], [9.322, 7.194, 9.353], [4.039, 2.015, 12.265], [1.674, 0.797, 11.122], [5.465, 6.534, 13.918], [3.719, 5.618, 10.338], [5.01, 5.592, 12.707], [0.502, 2.421, 14.062], [6.573, 4.87, 8.483], [2.074, 9.091, 7.568], [6.491, 9.718, 11.367], [4.94, 1.418, 11.051], [0.338, 4.979, 14.91], [2.486, 1.477, 12.378], [8.048, 9.419, 11.057], [6.244, 4.941, 6.876], [4.938, 7.596, 6.918], [1.471, 7.997, 8.564], [6.199, 8.6, 7.19], [1.042, 6.544, 6.039], [1.518, 5.007, 5.756], [0.704, 3.779, 6.475], [9.879, 9.413, 19.336], [6.026, 9.83, 17.622], [6.542, 6.83, 21.641], [10.042, 4.307, 21.451], [10.003, 4.876, 19.138], [8.292, 5.715, 21.933], [8.288, 9.594, 23.387], [8.715, 0.57, 19.668], [6.542, 4.306, 21.45], [8.207, 5.608, 19.84], [3.042, 6.83, 21.643], [6.882, 6.21, 14.575], [4.791, 5.716, 21.933], [1.29, 0.468, 21.919], [8.295, 7.155, 23.453], [5.884, 4.692, 17.272], [10.041, 1.587, 21.633], [1.26, 0.418, 19.707], [8.242, 8.51, 18.802], [2.063, 6.947, 13.428], [4.686, 10.562, 19.858], [4.789, 9.595, 23.391], [4.792, 7.154, 23.456], [1.326, 5.581, 19.763], [6.539, 9.558, 21.438], [4.79, 4.341, 23.402], [10.042, 6.833, 21.631], [4.79, 1.899, 23.448], [10.042, 9.561, 21.436], [6.542, 8.305, 23.024], [4.185, 3.79, 16.781], [3.713, 7.888, 18.75], [3.042, 9.556, 21.437], [5.191, 1.08, 18.161], [10.424, 7.897, 16.438], [8.411, 4.029, 18.018], [10.588, 2.893, 18.723], [1.291, 5.715, 21.932], [10.042, 8.303, 23.018], [1.292, 4.342, 23.404], [1.291, 1.899, 23.45], [10.184, 8.374, 14.504], [3.042, 8.304, 23.024], [3.041, 1.582, 21.632], [7.536, 9.772, 14.862], [2.893, 9.58, 19.348], [10.042, 3.049, 23.031], [6.541, 3.048, 23.03], [1.873, 7.466, 16.26], [8.587, 2.057, 18.346], [8.29, 4.341, 23.406], [8.059, 1.119, 16.751], [3.04, 4.306, 21.448], [5.164, 5.768, 19.785], [10.405, 6.189, 17.657], [4.79, 0.466, 21.918], [1.287, 7.154, 23.454], [6.541, 1.582, 21.635], [7.815, 9.551, 16.849], [2.003, 2.035, 18.449], [8.291, 1.899, 23.452], [2.193, 6.666, 18.296], [10.044, 4.228, 12.424], [3.83, 2.882, 18.609], [1.131, 8.389, 18.876], [1.29, 9.594, 23.39], [8.137, 7.926, 14.053], [8.291, 0.469, 21.918], [6.637, 2.378, 18.959], [2.117, 2.503, 16.601], [6.533, 4.501, 19.234], [3.041, 3.048, 23.028], [6.052, 8.143, 19.531], [4.272, 6.728, 14.966], [10.367, 0.128, 13.799], [1.896, 0.155, 14.825], [3.16, 0.4, 17.868], [9.934, 9.692, 17.227], [0.576, 7.863, 12.154], [3.592, 3.546, 11.924], [2.29, 5.753, 14.961], [3.076, 8.807, 14.518], [8.039, 5.131, 16.099], [4.051, 9.581, 12.677], [2.786, 5.25, 17.023], [5.146, 2.035, 16.369], [3.275, 3.932, 14.808], [8.383, 7.597, 16.145], [2.425, 2.021, 14.65], [6.743, 1.631, 14.807]]}, "run_times": ["melt and quench of 2 cells with the learned potential PET-MAD, 64 runs (162 atoms): 1,901 to 6,134 s each on 4 vCPUs (AMD EPYC, Intel Xeon).", "r²SCAN relaxation, 128 runs (162 atoms): 123 to 1,045 s each on 16 vCPUs (AMD EPYC, Intel Xeon).", "HSE06 single point, 4 runs (162 atoms): 644 to 1,051 s each on 16 vCPUs (Intel Xeon)."]}